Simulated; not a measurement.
{"material": "amorphous Hf₀.₉Sr₀.₁O₁.₁₆N₀.₅ on GaN", "family": "amorphous insulators on GaN and silicon carbide", "design": {"channel": "GaN", "host": "Hf", "guest": "Sr", "share": 0.1, "nitrogen": 0.3}, "what": "one periodic stack of amorphous Hf₀.₉Sr₀.₁O₁.₁₆N₀.₅ and GaN(0001), with two interfaces", "formula": "Ga120Hf36Sr4H18N142O52", "method": "Quenched from the melt with the learned potential PET-MAD, and partly relaxed in r²SCAN with the channel's inner planes held. The barriers use this stack's line-up, HSE06 edges for the channel, and dielectric-dependent PBE0 edges for the vibrating glass. The channel is two mirrored halves, whose backs are capped with hydrogen and face each other across a gap.", "check_against_measurements": {"summary": "Barriers for holes were compared with 18 photoemission values from three groups, mostly of simple oxides on GaN. A change of insulator within one group's values was 0.63 eV off, against 1.03 eV for predicting no change, but among the metal oxides alone it was hardly better than predicting no change. Barriers for electrons failed the same check (1.6 eV off, no better than no change), and oxynitrides, the interface's own dipole and the other properties are unchecked.", "properties": {"barrier for holes": {"bar": "missed, with an error in a change of 0.63 eV, where 0.5 was allowed and predicting no change gives 1.03", "least_change_taken_as_resolved": "0.65 eV"}}, "failed": {"barrier for electrons": "an error in a change of 1.63 eV, against a bar of 0.50 and 1.60 for predicting no change"}}, "known_limit": "Against 12 measured cases on GaN and SiC, ten of this method's conduction edges were within about 0.8 eV, as often high as low. MgO's was about 3 eV too low, and that of an oxide of Al and Ti 1.5 eV too high. So a change in the barrier for electrons between insulators was no better than predicting none.", "caveats": ["By our own rule, a cell is partly crystallised if its cations' strongest Bragg peak is over half a perfect crystal's. Glassy ones have 0.15 to 0.4 of it, and some lie between.", "The hybrid's gaps of these glasses can miss those of real films by about 2 eV either way. Silica's is 9.9 eV against a measured 8.9 (Afanas'ev and Stesmans, 2000), and MgO's barriers on GaN are 2.3 eV for holes and 0.1 for electrons, against a measured 1.2 and 2.8 (Supardan and colleagues, 2019)."], "against_photoemission": "This very pair wasn't compared. In the check's HfO₂ on GaN, the barrier for holes is 0.31 eV above the median of 2 series of measurements (whose values span 1.3 eV). Nitrogen moves the valence edge, and this design may miss by another amount.", "quench_ps": 13.8, "partly_crystallised": false, "strongest_bragg_peak_of_the_cations": 0.365, "barriers_ev": {"electrons": 1.11, "holes": -0.04}, "r2scan_gap_at_one_k_point_ev": 1.94, "largest_force_left_ev_angstrom": 0.109, "structure_from_learned_potential": {"lattice_angstrom": [[9.567, 5.524, 0.0], [-9.567, 5.524, 0.0], [0.0, 0.0, 44.817]], "sites_fractional": [["Ga", 0.0038, 0.4999, 0.6255], ["Ga", 0.1622, 0.8316, 0.6269], ["Ga", 0.9978, 0.0017, 0.6245], ["Ga", 0.1679, 0.3351, 0.6234], ["Ga", 0.3375, 0.6653, 0.6232], ["Ga", 0.3332, 0.1632, 0.626], ["Ga", 0.5024, 0.4991, 0.6249], ["Ga", 0.6686, 0.8333, 0.6272], ["Ga", 0.4984, 0.9963, 0.6259], ["Ga", 0.6664, 0.3298, 0.6263], ["Ga", 0.8337, 0.666, 0.6255], ["Ga", 0.8282, 0.1595, 0.6239], ["N", 0.1685, 0.667, 0.6116], ["N", 0.3315, 0.9959, 0.6119], ["N", 0.1684, 0.1672, 0.6113], ["N", 0.3362, 0.4979, 0.6102], ["N", 0.5032, 0.834, 0.6114], ["N", 0.5004, 0.3302, 0.6117], ["N", 0.6683, 0.6666, 0.6116], ["N", 0.8307, 0.9959, 0.6101], ["N", 0.6625, 0.1638, 0.6111], ["N", 0.8349, 0.4981, 0.6129], ["N", 0.9976, 0.8336, 0.6116], ["N", 0.9971, 0.3307, 0.6119], ["Ga", 0.1669, 0.6673, 0.5679], ["Ga", 0.3332, 0.9994, 0.5683], ["Ga", 0.1672, 0.1664, 0.5677], ["Ga", 0.3343, 0.4997, 0.5671], ["Ga", 0.5014, 0.8343, 0.5679], ["Ga", 0.5, 0.3327, 0.5681], ["Ga", 0.6671, 0.6673, 0.5681], ["Ga", 0.8326, 0.9988, 0.5674], ["Ga", 0.6655, 0.1662, 0.5678], ["Ga", 0.8332, 0.4996, 0.5683], ["Ga", 0.9998, 0.8334, 0.568], ["Ga", 0.9993, 0.333, 0.5677], ["N", 0.0, 0.5, 0.5538], ["N", 0.1667, 0.8333, 0.5538], ["N", 0.0, 0.0, 0.5538], ["N", 0.1667, 0.3333, 0.5538], ["N", 0.3333, 0.6667, 0.5538], ["N", 0.3333, 0.1667, 0.5538], ["N", 0.5, 0.5, 0.5538], ["N", 0.6667, 0.8333, 0.5538], ["N", 0.5, 0.0, 0.5538], ["N", 0.6667, 0.3333, 0.5538], ["N", 0.8333, 0.6667, 0.5538], ["N", 0.8333, 0.1667, 0.5538], ["Ga", 0.0, 0.5, 0.5101], ["Ga", 0.1667, 0.8333, 0.5101], ["Ga", 0.0, 0.0, 0.5101], ["Ga", 0.1667, 0.3333, 0.5101], ["Ga", 0.3333, 0.6667, 0.5101], ["Ga", 0.3333, 0.1667, 0.5101], ["Ga", 0.5, 0.5, 0.5101], ["Ga", 0.6667, 0.8333, 0.5101], ["Ga", 0.5, 0.0, 0.5101], ["Ga", 0.6667, 0.3333, 0.5101], ["Ga", 0.8333, 0.6667, 0.5101], ["Ga", 0.8333, 0.1667, 0.5101], ["N", 0.1667, 0.6667, 0.4959], ["N", 0.3333, 1.0, 0.4959], ["N", 0.1667, 0.1667, 0.4959], ["N", 0.3333, 0.5, 0.4959], ["N", 0.5, 0.8333, 0.4959], ["N", 0.5, 0.3333, 0.4959], ["N", 0.6667, 0.6667, 0.4959], ["N", 0.8333, 1.0, 0.4959], ["N", 0.6667, 0.1667, 0.4959], ["N", 0.8333, 0.5, 0.4959], ["N", 0.0, 0.8333, 0.4959], ["N", 1.0, 0.3333, 0.4959], ["Ga", 0.1667, 0.6667, 0.4522], ["Ga", 0.3333, 1.0, 0.4522], ["Ga", 0.1667, 0.1667, 0.4522], ["Ga", 0.3333, 0.5, 0.4522], ["Ga", 0.5, 0.8333, 0.4522], ["Ga", 0.5, 0.3333, 0.4522], ["Ga", 0.6667, 0.6667, 0.4522], ["Ga", 0.8333, 1.0, 0.4522], ["Ga", 0.6667, 0.1667, 0.4522], ["Ga", 0.8333, 0.5, 0.4522], ["Ga", 0.0, 0.8333, 0.4522], ["Ga", 1.0, 0.3333, 0.4522], ["N", 0.0, 0.5, 0.4379], ["N", 0.1667, 0.8333, 0.4379], ["N", 0.0, 0.0, 0.4379], ["N", 0.1667, 0.3333, 0.4379], ["N", 0.3333, 0.6667, 0.4379], ["N", 0.3333, 0.1667, 0.4379], ["N", 0.5, 0.5, 0.4379], ["N", 0.6667, 0.8333, 0.4379], ["N", 0.5, 0.0, 0.4379], ["N", 0.6667, 0.3333, 0.4379], ["N", 0.8333, 0.6667, 0.4379], ["N", 0.8333, 0.1667, 0.4379], ["Ga", 0.0, 0.5, 0.3942], ["Ga", 0.1667, 0.8333, 0.3942], ["Ga", 0.0, 0.0, 0.3942], ["Ga", 0.1667, 0.3333, 0.3942], ["Ga", 0.3333, 0.6667, 0.3942], ["Ga", 0.3333, 0.1667, 0.3942], ["Ga", 0.5, 0.5, 0.3942], ["Ga", 0.6667, 0.8333, 0.3942], ["Ga", 0.5, 0.0, 0.3942], ["Ga", 0.6667, 0.3333, 0.3942], ["Ga", 0.8333, 0.6667, 0.3942], ["Ga", 0.8333, 0.1667, 0.3942], ["N", 0.1667, 0.6667, 0.38], ["N", 0.3333, 1.0, 0.38], ["N", 0.1667, 0.1667, 0.38], ["N", 0.3333, 0.5, 0.38], ["N", 0.5, 0.8333, 0.38], ["N", 0.5, 0.3333, 0.38], ["N", 0.6667, 0.6667, 0.38], ["N", 0.8333, 1.0, 0.38], ["N", 0.6667, 0.1667, 0.38], ["N", 0.8333, 0.5, 0.38], ["N", 0.0, 0.8333, 0.38], ["N", 1.0, 0.3333, 0.38], ["H", 0.3333, 1.0, 0.3572], ["H", 0.1667, 0.1667, 0.3572], ["H", 0.3333, 0.5, 0.3572], ["H", 0.5, 0.8333, 0.3572], ["H", 0.6667, 0.6667, 0.3572], ["H", 0.6667, 0.1667, 0.3572], ["H", 0.8333, 0.5, 0.3572], ["H", 0.0, 0.8333, 0.3572], ["H", 1.0, 0.3333, 0.3572], ["Ga", 0.9909, 0.4972, 0.9992], ["Ga", 0.168, 0.8344, 0.0098], ["Ga", 0.9992, 0.0096, 0.0002], ["Ga", 0.1661, 0.3443, 0.999], ["Ga", 0.3345, 0.6703, 0.9986], ["Ga", 0.3269, 0.1674, 0.997], ["Ga", 0.5015, 0.5002, 0.9993], ["Ga", 0.6662, 0.8315, 0.9988], ["Ga", 0.5017, 0.0036, 0.0021], ["Ga", 0.6599, 0.3338, 0.9995], ["Ga", 0.8348, 0.67, 0.9994], ["Ga", 0.8292, 0.1707, 0.0027], ["N", 0.1642, 0.6641, 0.0142], ["N", 0.3337, 0.0032, 0.0152], ["N", 0.1658, 0.175, 0.0134], ["N", 0.336, 0.5067, 0.0139], ["N", 0.5007, 0.8343, 0.0134], ["N", 0.4934, 0.329, 0.0143], ["N", 0.6694, 0.6708, 0.0146], ["N", 0.8286, 0.0002, 0.0142], ["N", 0.6633, 0.1704, 0.0158], ["N", 0.8274, 0.5009, 0.0141], ["N", 0.0024, 0.8409, 0.0142], ["N", 0.998, 0.3358, 0.0151], ["Ga", 0.1666, 0.6635, 0.0588], ["Ga", 0.3358, 0.0035, 0.0591], ["Ga", 0.1676, 0.1686, 0.0572], ["Ga", 0.3342, 0.5006, 0.0574], ["Ga", 0.5005, 0.8327, 0.0576], ["Ga", 0.4993, 0.3329, 0.0574], ["Ga", 0.6665, 0.667, 0.0577], ["Ga", 0.8321, 0.9994, 0.0579], ["Ga", 0.6667, 0.1681, 0.0587], ["Ga", 0.832, 0.4996, 0.0576], ["Ga", 0.9976, 0.834, 0.0589], ["Ga", 0.0006, 0.3336, 0.0581], ["N", 0.0, 0.5, 0.0722], ["N", 0.1667, 0.8333, 0.0722], ["N", 0.0, 0.0, 0.0722], ["N", 0.1667, 0.3333, 0.0722], ["N", 0.3333, 0.6667, 0.0722], ["N", 0.3333, 0.1667, 0.0722], ["N", 0.5, 0.5, 0.0722], ["N", 0.6667, 0.8333, 0.0722], ["N", 0.5, 0.0, 0.0722], ["N", 0.6667, 0.3333, 0.0722], ["N", 0.8333, 0.6667, 0.0722], ["N", 0.8333, 0.1667, 0.0722], ["Ga", 0.0, 0.5, 0.1159], ["Ga", 0.1667, 0.8333, 0.1159], ["Ga", 0.0, 0.0, 0.1159], ["Ga", 0.1667, 0.3333, 0.1159], ["Ga", 0.3333, 0.6667, 0.1159], ["Ga", 0.3333, 0.1667, 0.1159], ["Ga", 0.5, 0.5, 0.1159], ["Ga", 0.6667, 0.8333, 0.1159], ["Ga", 0.5, 0.0, 0.1159], ["Ga", 0.6667, 0.3333, 0.1159], ["Ga", 0.8333, 0.6667, 0.1159], ["Ga", 0.8333, 0.1667, 0.1159], ["N", 0.1667, 0.6667, 0.1302], ["N", 0.3333, 1.0, 0.1302], ["N", 0.1667, 0.1667, 0.1302], ["N", 0.3333, 0.5, 0.1302], ["N", 0.5, 0.8333, 0.1302], ["N", 0.5, 0.3333, 0.1302], ["N", 0.6667, 0.6667, 0.1302], ["N", 0.8333, 1.0, 0.1302], ["N", 0.6667, 0.1667, 0.1302], ["N", 0.8333, 0.5, 0.1302], ["N", 0.0, 0.8333, 0.1302], ["N", 1.0, 0.3333, 0.1302], ["Ga", 0.1667, 0.6667, 0.1739], ["Ga", 0.3333, 1.0, 0.1739], ["Ga", 0.1667, 0.1667, 0.1739], ["Ga", 0.3333, 0.5, 0.1739], ["Ga", 0.5, 0.8333, 0.1739], ["Ga", 0.5, 0.3333, 0.1739], ["Ga", 0.6667, 0.6667, 0.1739], ["Ga", 0.8333, 1.0, 0.1739], ["Ga", 0.6667, 0.1667, 0.1739], ["Ga", 0.8333, 0.5, 0.1739], ["Ga", 0.0, 0.8333, 0.1739], ["Ga", 1.0, 0.3333, 0.1739], ["N", 0.0, 0.5, 0.1881], ["N", 0.1667, 0.8333, 0.1881], ["N", 0.0, 0.0, 0.1881], ["N", 0.1667, 0.3333, 0.1881], ["N", 0.3333, 0.6667, 0.1881], ["N", 0.3333, 0.1667, 0.1881], ["N", 0.5, 0.5, 0.1881], ["N", 0.6667, 0.8333, 0.1881], ["N", 0.5, 0.0, 0.1881], ["N", 0.6667, 0.3333, 0.1881], ["N", 0.8333, 0.6667, 0.1881], ["N", 0.8333, 0.1667, 0.1881], ["Ga", 0.0, 0.5, 0.2318], ["Ga", 0.1667, 0.8333, 0.2318], ["Ga", 0.0, 0.0, 0.2318], ["Ga", 0.1667, 0.3333, 0.2318], ["Ga", 0.3333, 0.6667, 0.2318], ["Ga", 0.3333, 0.1667, 0.2318], ["Ga", 0.5, 0.5, 0.2318], ["Ga", 0.6667, 0.8333, 0.2318], ["Ga", 0.5, 0.0, 0.2318], ["Ga", 0.6667, 0.3333, 0.2318], ["Ga", 0.8333, 0.6667, 0.2318], ["Ga", 0.8333, 0.1667, 0.2318], ["N", 0.1667, 0.6667, 0.2461], ["N", 0.3333, 1.0, 0.2461], ["N", 0.1667, 0.1667, 0.2461], ["N", 0.3333, 0.5, 0.2461], ["N", 0.5, 0.8333, 0.2461], ["N", 0.5, 0.3333, 0.2461], ["N", 0.6667, 0.6667, 0.2461], ["N", 0.8333, 1.0, 0.2461], ["N", 0.6667, 0.1667, 0.2461], ["N", 0.8333, 0.5, 0.2461], ["N", 0.0, 0.8333, 0.2461], ["N", 1.0, 0.3333, 0.2461], ["H", 0.3333, 1.0, 0.2688], ["H", 0.1667, 0.1667, 0.2688], ["H", 0.3333, 0.5, 0.2688], ["H", 0.5, 0.8333, 0.2688], ["H", 0.6667, 0.6667, 0.2688], ["H", 0.6667, 0.1667, 0.2688], ["H", 0.8333, 0.5, 0.2688], ["H", 0.0, 0.8333, 0.2688], ["H", 1.0, 0.3333, 0.2688], ["N", 0.9768, 0.4867, 0.958], ["Hf", 0.282, 0.7993, 0.8715], ["Hf", 0.1541, 0.2584, 0.7523], ["O", 0.179, 0.3975, 0.9592], ["Hf", 0.886, 0.887, 0.8609], ["O", 0.4429, 0.9212, 0.7658], ["Hf", 0.8395, 0.0328, 0.9365], ["N", 0.3206, 0.39, 0.7805], ["O", 0.1754, 0.356, 0.6653], ["O", 0.903, 0.0636, 0.839], ["N", 0.5585, 0.5797, 0.8978], ["O", 0.9189, 0.5041, 0.7856], ["O", 0.808, 0.1664, 0.9616], ["Hf", 0.49, 0.8042, 0.6939], ["Hf", 0.0844, 0.4506, 0.8642], ["O", 0.6811, 0.2167, 0.8952], ["N", 0.327, 0.157, 0.669], ["N", 0.6915, 0.7892, 0.8428], ["Hf", 0.6823, 0.6403, 0.9365], ["N", 0.6434, 0.5013, 0.722], ["O", 0.9197, 0.7874, 0.8954], ["Hf", 0.2458, 0.7844, 0.7531], ["N", 0.1021, 0.0694, 0.7814], ["Hf", 0.4734, 0.1505, 0.9359], ["N", 0.6029, 0.4548, 0.7827], ["N", 0.3416, 0.3316, 0.7192], ["O", 0.7836, 0.1191, 0.6634], ["O", 0.8364, 0.6538, 0.6685], ["O", 0.0246, 0.8648, 0.8351], ["Hf", 0.7977, 0.1198, 0.875], ["O", 0.5039, 0.1586, 0.7122], ["O", 0.3999, 0.1436, 0.7924], ["Hf", 0.5078, 0.6688, 0.8651], ["O", 0.8485, 0.7049, 0.7848], ["O", 0.4673, 0.2651, 0.8974], ["O", 0.5366, 0.6707, 0.7837], ["O", 0.1419, 0.8205, 0.7888], ["Hf", 0.3178, 0.5598, 0.8044], ["O", 0.2391, 0.1844, 0.8333], ["Hf", 0.4267, 0.3316, 0.8115], ["O", 0.9034, 0.296, 0.8503], ["N", 0.1382, 0.8294, 0.6687], ["Hf", 0.3066, 0.972, 0.6909], ["O", 0.6492, 0.2998, 0.9576], ["O", 0.8041, 0.5774, 0.8451], ["O", 0.9894, 0.7213, 0.7349], ["O", 0.3269, 0.6993, 0.9561], ["O", 0.5368, 0.4979, 0.6657], ["O", 0.9959, 0.0472, 0.6645], ["Hf", 0.4882, 0.1146, 0.7564], ["O", 0.8932, 0.4741, 0.7219], ["Hf", 0.1942, 0.5256, 0.6914], ["Hf", 0.945, 0.6257, 0.8858], ["Hf", 0.6853, 0.6736, 0.6932], ["N", 0.2725, 0.7301, 0.7105], ["Hf", 0.5025, 0.1199, 0.869], ["O", 0.6697, 0.8331, 0.9547], ["O", 0.5517, 0.2913, 0.8422], ["N", 0.3102, 0.1346, 0.9557], ["O", 0.3988, 0.7334, 0.8934], ["O", 0.6631, 0.963, 0.9067], ["O", 0.2057, 0.4634, 0.8984], ["O", 0.4993, 0.0038, 0.9606], ["Hf", 0.6863, 0.1666, 0.695], ["O", 0.9063, 0.0145, 0.8941], ["O", 0.1262, 0.4067, 0.7277], ["N", 0.0875, 0.6364, 0.8501], ["Hf", 0.1821, 0.1996, 0.6868], ["Hf", 0.9951, 0.6599, 0.6921], ["O", 0.8335, 0.8369, 0.7186], ["Hf", 0.4829, 0.5008, 0.7491], ["Hf", 0.0681, 0.2084, 0.8162], ["Hf", 0.6678, 0.6372, 0.8098], ["O", 0.3894, 0.7243, 0.8355], ["O", 0.6402, 0.9775, 0.7142], ["Hf", 0.0424, 0.9312, 0.7455], ["O", 0.9082, 0.221, 0.9122], ["N", 0.6993, 0.2399, 0.7594], ["Hf", 0.8463, 0.0098, 0.6967], ["O", 0.3267, 0.9665, 0.8448], ["N", 0.1812, 0.4099, 0.8316], ["Sr", 0.3269, 0.3569, 0.9262], ["N", 0.6704, 0.8265, 0.6696], ["O", 0.4822, 0.9762, 0.6691], ["N", 0.2429, 0.9695, 0.7339], ["N", 0.9966, 0.2561, 0.7788], ["Hf", 0.153, 0.5362, 0.9354], ["O", 0.9849, 0.0189, 0.959], ["O", 0.0357, 0.521, 0.6682], ["Hf", 0.4832, 0.8661, 0.929], ["Hf", 0.5059, 0.337, 0.6929], ["Sr", 0.5984, 0.9109, 0.8048], ["Hf", 0.9134, 0.3319, 0.7489], ["Hf", 0.8239, 0.3326, 0.9327], ["O", 0.3601, 0.6473, 0.6636], ["Hf", 0.7944, 0.5346, 0.7545], ["O", 0.9699, 0.4675, 0.9009], ["O", 0.629, 0.0707, 0.8451], ["O", 0.7555, 0.5056, 0.9078], ["Sr", 0.7473, 0.3066, 0.8149], ["O", 0.8686, 0.2027, 0.7142], ["O", 0.2272, 0.6225, 0.7764], ["Hf", 0.9875, 0.6711, 0.8141], ["O", 0.5105, 0.6573, 0.7181], ["O", 0.1409, 0.733, 0.9061], ["N", 0.5304, 0.5036, 0.959], ["N", 0.4946, 0.5074, 0.8381], ["Hf", 0.2043, 0.008, 0.812], ["N", 0.4043, 0.975, 0.9039], ["O", 0.6589, 0.3071, 0.668], ["Hf", 0.6046, 0.4482, 0.876], ["N", 0.0492, 0.0935, 0.721], ["O", 0.8638, 0.7047, 0.9592], ["Sr", 0.0909, 0.894, 0.9372]]}, "structure_after_r2scan": {"lattice_angstrom": [[9.567, 5.524, 0.0], [-9.567, 5.524, 0.0], [0.0, 0.0, 44.817]], "sites_fractional": [["Ga", 0.0075, 0.501, 0.6258], ["Ga", 0.1621, 0.8322, 0.6275], ["Ga", 0.9973, 0.003, 0.625], ["Ga", 0.1687, 0.3358, 0.6237], ["Ga", 0.3402, 0.6668, 0.6238], ["Ga", 0.3346, 0.1637, 0.6258], ["Ga", 0.5033, 0.5003, 0.6253], ["Ga", 0.6697, 0.8344, 0.6278], ["Ga", 0.4968, 0.9942, 0.6256], ["Ga", 0.6688, 0.3309, 0.6269], ["Ga", 0.8339, 0.6661, 0.6258], ["Ga", 0.829, 0.1626, 0.6268], ["N", 0.171, 0.6686, 0.6118], ["N", 0.331, 0.996, 0.6116], ["N", 0.1689, 0.1678, 0.6114], ["N", 0.3369, 0.4984, 0.6103], ["N", 0.5049, 0.8337, 0.6111], ["N", 0.5026, 0.3318, 0.6119], ["N", 0.6693, 0.6677, 0.6118], ["N", 0.8308, 0.0, 0.611], ["N", 0.6632, 0.1634, 0.612], ["N", 0.8378, 0.4995, 0.613], ["N", 0.9973, 0.8347, 0.6119], ["N", 0.9979, 0.3311, 0.6122], ["Ga", 0.1674, 0.6676, 0.5682], ["Ga", 0.3329, 0.9993, 0.5683], ["Ga", 0.1672, 0.1666, 0.568], ["Ga", 0.3343, 0.4998, 0.5673], ["Ga", 0.5016, 0.834, 0.568], ["Ga", 0.5003, 0.333, 0.5684], ["Ga", 0.6673, 0.6676, 0.5684], ["Ga", 0.8323, 0.9997, 0.5681], ["Ga", 0.666, 0.1661, 0.5685], ["Ga", 0.8337, 0.4998, 0.5686], ["Ga", 0.9997, 0.8337, 0.5683], ["Ga", 0.999, 0.3326, 0.5682], ["N", 0.0, 0.5, 0.5538], ["N", 0.1667, 0.8333, 0.5538], ["N", 0.0, 0.0, 0.5538], ["N", 0.1667, 0.3333, 0.5538], ["N", 0.3333, 0.6667, 0.5538], ["N", 0.3333, 0.1667, 0.5538], ["N", 0.5, 0.5, 0.5538], ["N", 0.6667, 0.8333, 0.5538], ["N", 0.5, 0.0, 0.5538], ["N", 0.6667, 0.3333, 0.5538], ["N", 0.8333, 0.6667, 0.5538], ["N", 0.8333, 0.1667, 0.5538], ["Ga", 0.0, 0.5, 0.5101], ["Ga", 0.1667, 0.8333, 0.5101], ["Ga", 0.0, 0.0, 0.5101], ["Ga", 0.1667, 0.3333, 0.5101], ["Ga", 0.3333, 0.6667, 0.5101], ["Ga", 0.3333, 0.1667, 0.5101], ["Ga", 0.5, 0.5, 0.5101], ["Ga", 0.6667, 0.8333, 0.5101], ["Ga", 0.5, 0.0, 0.5101], ["Ga", 0.6667, 0.3333, 0.5101], ["Ga", 0.8333, 0.6667, 0.5101], ["Ga", 0.8333, 0.1667, 0.5101], ["N", 0.1667, 0.6667, 0.4959], ["N", 0.3333, 1.0, 0.4959], ["N", 0.1667, 0.1667, 0.4959], ["N", 0.3333, 0.5, 0.4959], ["N", 0.5, 0.8333, 0.4959], ["N", 0.5, 0.3333, 0.4959], ["N", 0.6667, 0.6667, 0.4959], ["N", 0.8333, 1.0, 0.4959], ["N", 0.6667, 0.1667, 0.4959], ["N", 0.8333, 0.5, 0.4959], ["N", 0.0, 0.8333, 0.4959], ["N", 1.0, 0.3333, 0.4959], ["Ga", 0.1667, 0.6667, 0.4522], ["Ga", 0.3333, 1.0, 0.4522], ["Ga", 0.1667, 0.1667, 0.4522], ["Ga", 0.3333, 0.5, 0.4522], ["Ga", 0.5, 0.8333, 0.4522], ["Ga", 0.5, 0.3333, 0.4522], ["Ga", 0.6667, 0.6667, 0.4522], ["Ga", 0.8333, 1.0, 0.4522], ["Ga", 0.6667, 0.1667, 0.4522], ["Ga", 0.8333, 0.5, 0.4522], ["Ga", 0.0, 0.8333, 0.4522], ["Ga", 1.0, 0.3333, 0.4522], ["N", 0.0, 0.5, 0.4379], ["N", 0.1667, 0.8333, 0.4379], ["N", 0.0, 0.0, 0.4379], ["N", 0.1667, 0.3333, 0.4379], ["N", 0.3333, 0.6667, 0.4379], ["N", 0.3333, 0.1667, 0.4379], ["N", 0.5, 0.5, 0.4379], ["N", 0.6667, 0.8333, 0.4379], ["N", 0.5, 0.0, 0.4379], ["N", 0.6667, 0.3333, 0.4379], ["N", 0.8333, 0.6667, 0.4379], ["N", 0.8333, 0.1667, 0.4379], ["Ga", 0.0, 0.5, 0.3942], ["Ga", 0.1667, 0.8333, 0.3942], ["Ga", 0.0, 0.0, 0.3942], ["Ga", 0.1667, 0.3333, 0.3942], ["Ga", 0.3333, 0.6667, 0.3942], ["Ga", 0.3333, 0.1667, 0.3942], ["Ga", 0.5, 0.5, 0.3942], ["Ga", 0.6667, 0.8333, 0.3942], ["Ga", 0.5, 0.0, 0.3942], ["Ga", 0.6667, 0.3333, 0.3942], ["Ga", 0.8333, 0.6667, 0.3942], ["Ga", 0.8333, 0.1667, 0.3942], ["N", 0.1667, 0.6667, 0.38], ["N", 0.3333, 1.0, 0.38], ["N", 0.1667, 0.1667, 0.38], ["N", 0.3333, 0.5, 0.38], ["N", 0.5, 0.8333, 0.38], ["N", 0.5, 0.3333, 0.38], ["N", 0.6667, 0.6667, 0.38], ["N", 0.8333, 1.0, 0.38], ["N", 0.6667, 0.1667, 0.38], ["N", 0.8333, 0.5, 0.38], ["N", 0.0, 0.8333, 0.38], ["N", 1.0, 0.3333, 0.38], ["H", 0.3333, 1.0, 0.3572], ["H", 0.1667, 0.1667, 0.3572], ["H", 0.3333, 0.5, 0.3572], ["H", 0.5, 0.8333, 0.3572], ["H", 0.6667, 0.6667, 0.3572], ["H", 0.6667, 0.1667, 0.3572], ["H", 0.8333, 0.5, 0.3572], ["H", 0.0, 0.8333, 0.3572], ["H", 1.0, 0.3333, 0.3572], ["Ga", 0.9924, 0.4947, 0.9989], ["Ga", 0.1687, 0.8339, 0.0088], ["Ga", 0.9994, 0.0076, 0.0005], ["Ga", 0.167, 0.3398, 0.9999], ["Ga", 0.3346, 0.6685, 0.9987], ["Ga", 0.3287, 0.1645, 0.9966], ["Ga", 0.5019, 0.4999, 0.9993], ["Ga", 0.6672, 0.8312, 0.9992], ["Ga", 0.5027, 0.0011, 0.0017], ["Ga", 0.6613, 0.332, 0.9988], ["Ga", 0.8353, 0.6682, 0.9991], ["Ga", 0.8302, 0.17, 0.0018], ["N", 0.165, 0.6638, 0.0142], ["N", 0.3355, 0.0015, 0.0151], ["N", 0.1675, 0.1716, 0.0137], ["N", 0.3358, 0.5051, 0.0142], ["N", 0.5009, 0.8323, 0.0137], ["N", 0.4952, 0.3286, 0.0139], ["N", 0.6709, 0.6703, 0.0148], ["N", 0.8295, 0.0001, 0.0144], ["N", 0.664, 0.1689, 0.0155], ["N", 0.8285, 0.4993, 0.0138], ["N", 0.0025, 0.8389, 0.0142], ["N", 0.9989, 0.3331, 0.0153], ["Ga", 0.1665, 0.6636, 0.0584], ["Ga", 0.3359, 0.0032, 0.0588], ["Ga", 0.1678, 0.1683, 0.0572], ["Ga", 0.3342, 0.5006, 0.0574], ["Ga", 0.5004, 0.8325, 0.0576], ["Ga", 0.4996, 0.3327, 0.057], ["Ga", 0.6668, 0.667, 0.0576], ["Ga", 0.8321, 0.9997, 0.0578], ["Ga", 0.6668, 0.168, 0.0583], ["Ga", 0.8319, 0.4993, 0.0573], ["Ga", 0.9978, 0.8338, 0.0586], ["Ga", 0.0003, 0.3331, 0.058], ["N", 0.0, 0.5, 0.0722], ["N", 0.1667, 0.8333, 0.0722], ["N", 0.0, 0.0, 0.0722], ["N", 0.1667, 0.3333, 0.0722], ["N", 0.3333, 0.6667, 0.0722], ["N", 0.3333, 0.1667, 0.0722], ["N", 0.5, 0.5, 0.0722], ["N", 0.6667, 0.8333, 0.0722], ["N", 0.5, 0.0, 0.0722], ["N", 0.6667, 0.3333, 0.0722], ["N", 0.8333, 0.6667, 0.0722], ["N", 0.8333, 0.1667, 0.0722], ["Ga", 0.0, 0.5, 0.1159], ["Ga", 0.1667, 0.8333, 0.1159], ["Ga", 0.0, 0.0, 0.1159], ["Ga", 0.1667, 0.3333, 0.1159], ["Ga", 0.3333, 0.6667, 0.1159], ["Ga", 0.3333, 0.1667, 0.1159], ["Ga", 0.5, 0.5, 0.1159], ["Ga", 0.6667, 0.8333, 0.1159], ["Ga", 0.5, 0.0, 0.1159], ["Ga", 0.6667, 0.3333, 0.1159], ["Ga", 0.8333, 0.6667, 0.1159], ["Ga", 0.8333, 0.1667, 0.1159], ["N", 0.1667, 0.6667, 0.1302], ["N", 0.3333, 1.0, 0.1302], ["N", 0.1667, 0.1667, 0.1302], ["N", 0.3333, 0.5, 0.1302], ["N", 0.5, 0.8333, 0.1302], ["N", 0.5, 0.3333, 0.1302], ["N", 0.6667, 0.6667, 0.1302], ["N", 0.8333, 1.0, 0.1302], ["N", 0.6667, 0.1667, 0.1302], ["N", 0.8333, 0.5, 0.1302], ["N", 0.0, 0.8333, 0.1302], ["N", 1.0, 0.3333, 0.1302], ["Ga", 0.1667, 0.6667, 0.1739], ["Ga", 0.3333, 1.0, 0.1739], ["Ga", 0.1667, 0.1667, 0.1739], ["Ga", 0.3333, 0.5, 0.1739], ["Ga", 0.5, 0.8333, 0.1739], ["Ga", 0.5, 0.3333, 0.1739], ["Ga", 0.6667, 0.6667, 0.1739], ["Ga", 0.8333, 1.0, 0.1739], ["Ga", 0.6667, 0.1667, 0.1739], ["Ga", 0.8333, 0.5, 0.1739], ["Ga", 0.0, 0.8333, 0.1739], ["Ga", 1.0, 0.3333, 0.1739], ["N", 0.0, 0.5, 0.1881], ["N", 0.1667, 0.8333, 0.1881], ["N", 0.0, 0.0, 0.1881], ["N", 0.1667, 0.3333, 0.1881], ["N", 0.3333, 0.6667, 0.1881], ["N", 0.3333, 0.1667, 0.1881], ["N", 0.5, 0.5, 0.1881], ["N", 0.6667, 0.8333, 0.1881], ["N", 0.5, 0.0, 0.1881], ["N", 0.6667, 0.3333, 0.1881], ["N", 0.8333, 0.6667, 0.1881], ["N", 0.8333, 0.1667, 0.1881], ["Ga", 0.0, 0.5, 0.2318], ["Ga", 0.1667, 0.8333, 0.2318], ["Ga", 0.0, 0.0, 0.2318], ["Ga", 0.1667, 0.3333, 0.2318], ["Ga", 0.3333, 0.6667, 0.2318], ["Ga", 0.3333, 0.1667, 0.2318], ["Ga", 0.5, 0.5, 0.2318], ["Ga", 0.6667, 0.8333, 0.2318], ["Ga", 0.5, 0.0, 0.2318], ["Ga", 0.6667, 0.3333, 0.2318], ["Ga", 0.8333, 0.6667, 0.2318], ["Ga", 0.8333, 0.1667, 0.2318], ["N", 0.1667, 0.6667, 0.2461], ["N", 0.3333, 1.0, 0.2461], ["N", 0.1667, 0.1667, 0.2461], ["N", 0.3333, 0.5, 0.2461], ["N", 0.5, 0.8333, 0.2461], ["N", 0.5, 0.3333, 0.2461], ["N", 0.6667, 0.6667, 0.2461], ["N", 0.8333, 1.0, 0.2461], ["N", 0.6667, 0.1667, 0.2461], ["N", 0.8333, 0.5, 0.2461], ["N", 0.0, 0.8333, 0.2461], ["N", 1.0, 0.3333, 0.2461], ["H", 0.3333, 1.0, 0.2688], ["H", 0.1667, 0.1667, 0.2688], ["H", 0.3333, 0.5, 0.2688], ["H", 0.5, 0.8333, 0.2688], ["H", 0.6667, 0.6667, 0.2688], ["H", 0.6667, 0.1667, 0.2688], ["H", 0.8333, 0.5, 0.2688], ["H", 0.0, 0.8333, 0.2688], ["H", 1.0, 0.3333, 0.2688], ["N", 0.9817, 0.4797, 0.9581], ["Hf", 0.2816, 0.7912, 0.8698], ["Hf", 0.1592, 0.2465, 0.7525], ["O", 0.1809, 0.3806, 0.9598], ["Hf", 0.8886, 0.8803, 0.8609], ["O", 0.4517, 0.9194, 0.7656], ["Hf", 0.841, 0.0342, 0.9361], ["N", 0.3212, 0.381, 0.7811], ["O", 0.1804, 0.3568, 0.6654], ["O", 0.9078, 0.061, 0.8398], ["N", 0.5667, 0.572, 0.8979], ["O", 0.9275, 0.4915, 0.7837], ["O", 0.8075, 0.1648, 0.9611], ["Hf", 0.5, 0.8172, 0.694], ["Hf", 0.0881, 0.44, 0.8649], ["O", 0.6785, 0.1996, 0.8958], ["N", 0.3293, 0.1553, 0.6686], ["N", 0.6949, 0.7793, 0.8424], ["Hf", 0.6801, 0.6518, 0.9372], ["N", 0.641, 0.499, 0.7217], ["O", 0.8897, 0.7614, 0.895], ["Hf", 0.2546, 0.7818, 0.7529], ["N", 0.1034, 0.058, 0.7808], ["Hf", 0.4767, 0.1404, 0.9355], ["N", 0.5999, 0.4411, 0.7825], ["N", 0.3413, 0.3285, 0.7189], ["O", 0.8032, 0.1506, 0.6673], ["O", 0.8347, 0.6525, 0.6684], ["O", 0.0266, 0.8523, 0.836], ["Hf", 0.8001, 0.1133, 0.8746], ["O", 0.5136, 0.1613, 0.7107], ["O", 0.402, 0.1339, 0.7914], ["Hf", 0.5112, 0.6588, 0.8653], ["O", 0.846, 0.6827, 0.784], ["O", 0.471, 0.2551, 0.8972], ["O", 0.5379, 0.6608, 0.784], ["O", 0.1417, 0.8119, 0.7879], ["Hf", 0.318, 0.5503, 0.8049], ["O", 0.2399, 0.1699, 0.8334], ["Hf", 0.428, 0.3214, 0.8113], ["O", 0.9008, 0.2953, 0.852], ["N", 0.1337, 0.8267, 0.6691], ["Hf", 0.3082, 0.968, 0.6901], ["O", 0.6507, 0.2969, 0.9571], ["O", 0.8058, 0.5648, 0.843], ["O", 0.9937, 0.706, 0.7334], ["O", 0.3257, 0.6897, 0.9564], ["O", 0.5374, 0.5001, 0.6657], ["O", 0.9949, 0.0509, 0.6645], ["Hf", 0.4925, 0.1109, 0.7548], ["O", 0.8699, 0.4404, 0.7167], ["Hf", 0.2088, 0.5301, 0.6914], ["Hf", 0.947, 0.6203, 0.8833], ["Hf", 0.688, 0.6776, 0.6941], ["N", 0.282, 0.7308, 0.7105], ["Hf", 0.5054, 0.1112, 0.8684], ["O", 0.671, 0.8329, 0.9557], ["O", 0.5561, 0.2829, 0.8418], ["N", 0.3132, 0.1265, 0.9556], ["O", 0.3883, 0.7161, 0.8939], ["O", 0.6662, 0.9486, 0.906], ["O", 0.2069, 0.4427, 0.899], ["O", 0.5015, 0.9944, 0.9604], ["Hf", 0.7256, 0.2186, 0.7015], ["O", 0.9172, 0.0112, 0.8951], ["O", 0.1371, 0.4125, 0.729], ["N", 0.0917, 0.6242, 0.8486], ["Hf", 0.1835, 0.1964, 0.6862], ["Hf", 0.991, 0.6509, 0.6912], ["O", 0.835, 0.8373, 0.7196], ["Hf", 0.4818, 0.4974, 0.7485], ["Hf", 0.0758, 0.199, 0.8167], ["Hf", 0.6724, 0.6274, 0.8097], ["O", 0.3951, 0.716, 0.8355], ["O", 0.6444, 0.9963, 0.7132], ["Hf", 0.0448, 0.9208, 0.7444], ["O", 0.91, 0.2209, 0.9115], ["N", 0.7056, 0.2546, 0.7567], ["Hf", 0.8489, 0.0177, 0.698], ["O", 0.3322, 0.9596, 0.8439], ["N", 0.1833, 0.399, 0.8321], ["Sr", 0.3355, 0.3486, 0.9257], ["N", 0.6777, 0.8348, 0.6702], ["O", 0.461, 0.9511, 0.6665], ["N", 0.2526, 0.965, 0.7342], ["N", 0.0027, 0.2484, 0.7797], ["Hf", 0.1584, 0.5182, 0.9361], ["O", 0.9819, 0.0171, 0.9598], ["O", 0.0487, 0.5236, 0.6681], ["Hf", 0.4823, 0.8562, 0.9279], ["Hf", 0.5072, 0.3368, 0.6917], ["Sr", 0.6001, 0.8996, 0.8045], ["Hf", 0.9475, 0.3488, 0.7518], ["Hf", 0.8264, 0.3386, 0.9304], ["O", 0.3709, 0.6491, 0.6637], ["Hf", 0.7749, 0.4982, 0.7539], ["O", 0.9938, 0.4811, 0.9023], ["O", 0.6339, 0.0635, 0.8445], ["O", 0.7634, 0.4782, 0.9051], ["Sr", 0.749, 0.2948, 0.8144], ["O", 0.8859, 0.1987, 0.7202], ["O", 0.2276, 0.616, 0.7771], ["Hf", 0.9897, 0.6575, 0.8123], ["O", 0.5152, 0.6607, 0.7186], ["O", 0.1355, 0.7575, 0.9007], ["N", 0.5278, 0.5113, 0.9591], ["N", 0.4971, 0.4977, 0.8385], ["Hf", 0.2074, 0.9963, 0.8114], ["N", 0.409, 0.9667, 0.9035], ["O", 0.6667, 0.3183, 0.6683], ["Hf", 0.6095, 0.4385, 0.8755], ["N", 0.0572, 0.0854, 0.7207], ["O", 0.8596, 0.7005, 0.9589], ["Sr", 0.0832, 0.901, 0.9331]]}, "definitions": "The barrier for holes is the channel's valence edge less the insulator's, and that for electrons is the insulator's conduction edge less the channel's. By our own rule, the glass's valence edge passes over one filled level for every 20 anions, which in oxides usually puts it 0.2 to 0.7 eV under the highest, and with nitrogen can put it further. Its conduction edge passes over up to as many empty levels that are spread over fewer than ten atoms.", "run_times": ["r²SCAN and HSE06 on the channel's crystal (4 atoms): 11 s on 16 vCPUs (Intel Xeon).", "melt, quench and vibrations of the glass with PET-MAD, 6 runs (106 atoms): 1,792 to 1,857 s each on 4 vCPUs (AMD EPYC).", "r²SCAN relaxation of the glass in the DFT code, 6 runs (106 atoms): 290 to 1,511 s each on 16 vCPUs (AMD EPYC, Intel Xeon).", "levels of the glass in the DFT code, once with HSE06 and twice with dielectric-dependent PBE0, 6 runs (106 atoms): 630 to 1,438 s each on 16 vCPUs (AMD EPYC, Intel Xeon).", "melt and quench of the insulator on the channel with PET-MAD, 10 runs (282 atoms): 533 to 1,415 s each on 16 vCPUs (AMD EPYC, Intel Xeon).", "r²SCAN relaxation of the stack in the DFT code, 10 runs (372 atoms): 473 to 974 s each on 16 vCPUs (AMD EPYC, Intel Xeon)."]}